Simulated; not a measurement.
{"formula": "SrGeO4H2", "space_group": "I-42d", "property": "large polarons", "method": {"name": "r²SCAN, by Fröhlich's model and Feynman's solution of it, from the band masses, the Born charges and the vibrations at Γ", "program": "dft", "known_error": "In our tests on six simple semiconductors and halides, the electrons' coupling lay within 20% of the value that follows from measurements in five (listed by Devreese, arXiv:cond-mat/0004497) and was half of it in CuCl (whose measured phonon we took from memory), and holes, edges of d or f bands and compounds of Pb, Bi or Po weren't tested."}, "notes": ["Masses are in electron masses, at the polar phonons' energy from each band edge, and α is the Fröhlich coupling. The model leaves out short-range forces, which can trap a carrier whatever its α.", "Here k is in the reciprocal vectors of the cell that is given.", "The remaining notes are on the crystal's structure and ground state.", "A real form can lie above another if it is made at high pressure or temperature. DFT can also misrank two forms, as r²SCAN puts rutile above anatase, and hcp Co above bcc.", "The gap in r²SCAN is typically 20 to 30% too narrow, by our tests."], "caution": "Some of these results are doubtful; see the notes after them.", "values": {"electron_frohlich_coupling": null, "electron_polaron_binding_meV": null, "electron_polaron_mass_m_e": null, "hole_frohlich_coupling": null, "hole_polaron_binding_meV": null, "hole_polaron_mass_m_e": null, "mean_longitudinal_polar_phonon_meV": null}, "structure": {"cell": {"a": 7.329, "c": 6.723}, "sites": [["Sr", "4a", 0, 0, 0], ["Ge", "4b", 0, 0, 0.5], ["O", "16e", 0.0871, 0.172, 0.3438], ["H", "8d", 0.6747, 0.25, 0.125]], "relaxed_in": "r²SCAN", "starting_structure": "a calculated one from the Materials Project"}, "ground_state": {"method": "r²SCAN", "program": "dft", "energy_above_hull_meV_per_atom": 16, "magnetic_order": "none"}, "notes_on_the_results": {"notes": ["A vibration at Γ is imaginary, at 791i cm⁻¹, so the crystal would distort. That vibration's kinetic energy is 80% H and 12% O.", "ε∞ is 2.93. What follows is for the undistorted crystal, and leaves out any vibration that stays imaginary with the long wave's own field. By the others, 1/ε∞ − 1/ε₀, as a mean over directions, is 0.567, which is over 1/ε∞, as it can be only in an unstable crystal. The longitudinal polar modes that screen most lie between 36 and 132 meV. One mean stands for them only roughly. Of all this, only ε∞ counts as a value.", "Electrons, at Γ: the conductivity mass is 0.43, and α uses ⟨√m⟩² = 0.43. Summed over the polar modes, α is 5.14, and with a mean phonon of 76 meV the length √(ħ/2mω) is 10.8 Å. The polaron is bound by 422 meV, and its mass is 1.8. None of these numbers for the electrons counts as a value, since the crystal would distort.", "Holes, at a point near k = (0.46, 0, 0.02): the conductivity mass is 4.0, and α uses ⟨√m⟩² = 4.6. Summed over the polar modes, α is 16.29, and with a mean phonon of 73 meV the length √(ħ/2mω) is 3.4 Å. The polaron is bound by 2270 meV, and its mass is 12000. With the band's anisotropy, the coupling is taken to add to the polaron's mass as α = 20.38 would in a round band. By direction and band, the masses run from about 2.7 to 11 or more, so one mass stands for them only roughly. The polaron's binding and mass are unsure, since so strongly coupled a carrier may well trap itself and hop, which a large polaron's model doesn't describe. None of these numbers for the holes counts as a value, since the crystal would distort.", "The remaining notes are on the crystal's structure and ground state.", "The crystal lies 16 meV per atom above another structure of this formula, one from our own calculations in space group Cc."]}, "run_times": {"this_property": ["r²SCAN DFPT Γ-point phonons, permittivity and Born charges with their ground state (16 atoms, 4×4×4 k-mesh, further k-points of its own for the field's response): 25 s on 16 vCPUs (AMD EPYC).", "r²SCAN single point with band energies, 2 runs (16 atoms, 4×4×4 k-mesh): 9 s (bands at 1 k-point) and 18 s (bands at 49 k-points) on 4 vCPUs (AMD EPYC).", "r²SCAN single point with band energies (16 atoms, 4×4×4 k-mesh, bands at 197 k-points): 17 s on 16 vCPUs (AMD EPYC).", "Together these used 13 vCPU-minutes."]}}